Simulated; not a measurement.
{"formula": "Cs(NH3)OH", "space_group": "P2_1/c", "property": "band gap under pressure", "method": {"name": "r²SCAN+rVV10, from cells of slightly less and more volume with the shape and atoms relaxed, at 0 K", "program": "dft", "known_error": "In our tests of r²SCAN on nine mostly stiff crystals without moments, the gap's dE/d ln V was on average 1.0 eV from the measured one and its dE/dP 7 meV per GPa, though a soft crystal's error per GPa can be many times that."}, "notes": ["The remaining notes are on the crystal's structure and ground state.", "The gap in r²SCAN+rVV10 is typically 20 to 30% too narrow, by our tests."], "structure": {"cell": {"a": 4.357, "b": 18.19, "c": 7.945, "beta": 90.07}, "sites": [["Cs", "4e", 0.241, 0.2162, 0.4367], ["Cs", "4e", 0.247, 0.0639, 0.8338], ["O", "4e", 0.2819, 0.0492, 0.2339], ["O", "4e", 0.2728, 0.6962, 0.7447], ["N", "4e", 0.2193, 0.6553, 0.3897], ["N", "4e", 0.245, 0.5707, 0.0065], ["H", "4e", 0.0532, 0.5624, 0.0789], ["H", "4e", 0.1316, 0.0852, 0.197], ["H", "4e", 0.2508, 0.7064, 0.3354], ["H", "4e", 0.2521, 0.6634, 0.5172], ["H", "4e", 0.256, 0.5269, 0.9254], ["H", "4e", 0.2587, 0.6585, 0.8308], ["H", "4e", 0.3876, 0.6205, 0.3462], ["H", "4e", 0.426, 0.5658, 0.0897]], "relaxed_in": "r²SCAN+rVV10", "starting_structure": "a calculated one from the Materials Project"}, "values": {"gap_slope_with_pressure_meV_per_GPa": 203, "gap_slope_with_log_volume_eV": -5.0, "least_direct_gap_slope_with_log_volume_eV": -5.21, "hydrostatic_bulk_modulus_GPa": 24.6}, "ground_state": {"method": "r²SCAN+rVV10", "program": "dft", "energy_above_hull_meV_per_atom": 0, "band_gap_eV": 4.82, "magnetic_order": "none"}, "notes_on_the_results": {"notes": ["With 2% less and more volume (steps of 0.02 in ln V), and the shape and atoms relaxed, the pressure changes by +0.52 and −0.46 GPa, which is a bulk modulus of 24.6 GPa. Each 1% of volume changes a by 0.29%, b by 0.34% and c by 0.37%, and the angles too.", "The r²SCAN+rVV10 gap changes by +101 meV when squeezed and by −99 meV when stretched, so dE/d ln V is −5.00 eV and dE/dP is 203.4 meV per GPa.", "The least direct gap changes by +105 meV when squeezed and by −103 meV when stretched, so its dE/d ln V is −5.21 eV and its dE/dP is 211.9 meV per GPa."]}, "run_times": {"this_property": ["r²SCAN+rVV10 relaxation in a fixed cell, 7 runs (56 atoms, 72 k-points): from 24 s (2 steps) to 58 s (5 steps) on 16 vCPUs (AMD EPYC), summing to 4.5 min.", "r²SCAN+rVV10 single point with band energies, 3 runs (56 atoms, 18 k-points, bands at 47 k-points): 18 to 22 s each on 16 vCPUs (AMD EPYC), summing to 59 s.", "Together these used 89 vCPU-minutes."]}}